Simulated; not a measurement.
{"formula": "EuHo2S4", "space_group": "Pnma", "property": "electric field gradients and quadrupole couplings", "method": {"name": "r²SCAN", "program": "our DFT code", "known_error": "In our tests on 74 crystals, none a known magnet or with a U, 83 quadrupole couplings lay typically 10% from the measured ones, but small ones can be far off, and in four salts with nearly degenerate d orbitals Fe's Mössbauer splittings were mostly 1.6 to 3 times too large."}, "notes": ["The gradients are for atoms at rest. Vzz is the tensor's principal value of largest size. A coupling is the size of eQVzz/h, for the isotope's tabulated quadrupole moment Q (Stone, IAEA, INDC(NDS)-0833, 2021). A site's number counts its element's sites in the structure's order.", "Spin–orbit coupling is left out, which can move the gradients at and beside Eu. In our tests it moved some heavy elements' by next to nothing, and Bi's in Bi₂Se₃ by over half.", "We haven't compared a gradient at Eu with measurement, so the known error doesn't cover it.", "The gradients are those of the magnetic state, whose order, uneven filling of the orbitals or slight distortion can give a site a gradient or an asymmetry that the structure's symmetry forbids. Where it makes a site's atoms differ, the largest is given. An NQR line leaves out the hyperfine field of that order, which would split it.", "Any hyperfine field from the 4f moments of Ho is left out.", "The remaining notes are on the crystal's structure and ground state.", "Ho is calculated as trivalent, with its 4f electrons held in the core, so their moment and levels are left out. Its PAW file is pslibrary's, regenerated with an added f projector that was set by agreement with VASP.", "r²SCAN can make the volume of a compound of divalent Eu 5% too small.", "r²SCAN puts europium's filled 4f states too high, so the real gap may be much wider than r²SCAN's.", "r²SCAN can choose the wrong magnetic order, or give one to a crystal that really has none."], "caution": "Some of these results are doubtful; see the notes after them.", "values": {"sites": {"Eu": {"Vzz_1e21_V_per_m2": -1.85, "asymmetry": 0.33, "isotope": "151Eu", "quadrupole_coupling_size_MHz": 40.5, "highest_NQR_line_MHz": 11.9}, "Ho1": {"Vzz_1e21_V_per_m2": null}, "Ho2": {"Vzz_1e21_V_per_m2": null}, "S1": {"Vzz_1e21_V_per_m2": -2.12, "asymmetry": 0.55, "Vzz_axis": "at 30° to its shortest bond (to Ho)", "isotope": "33S", "quadrupole_coupling_size_MHz": 3.56, "highest_NQR_line_MHz": 1.87}, "S2": {"Vzz_1e21_V_per_m2": -1.98, "asymmetry": 0.14, "Vzz_axis": "towards a neighbouring Ho", "isotope": "33S", "quadrupole_coupling_size_MHz": 3.32, "highest_NQR_line_MHz": 1.67}, "S3": {"Vzz_1e21_V_per_m2": -1.36, "asymmetry": 0.07, "Vzz_axis": "towards a neighbouring Ho", "isotope": "33S", "quadrupole_coupling_size_MHz": 2.28, "highest_NQR_line_MHz": 1.14}, "S4": {"Vzz_1e21_V_per_m2": -2.53, "asymmetry": 0.77, "Vzz_axis": "along b", "isotope": "33S", "quadrupole_coupling_size_MHz": 4.25, "highest_NQR_line_MHz": 2.33}}}, "structure": {"cell": {"a": 11.872, "b": 3.946, "c": 14.192}, "sites": [["Eu", "4c", 0.2425, 0.25, 0.1622], ["Ho", "4c", 0.0673, 0.25, 0.3893], ["Ho", "4c", 0.0821, 0.25, 0.8999], ["S", "4c", 0.0877, 0.25, 0.5789], ["S", "4c", 0.2929, 0.25, 0.823], ["S", "4c", 0.3686, 0.25, 0.5287], ["S", "4c", 0.4764, 0.25, 0.2843]], "relaxed_in": "r²SCAN", "starting_structure": "a calculated one from the Materials Project"}, "ground_state": {"method": "r²SCAN", "program": "our DFT code", "energy_above_hull_meV_per_atom": 0, "magnetic_order_without_the_4f_moments_of_Ho": "antiferromagnetic", "kind_of_order_is_decided_in_this_method": false}, "notes_on_the_results": {"notes": ["In 10²¹ V/m², Vzz comes out as −7.18 (asymmetry 0.98) at Ho1 and +2.15 (asymmetry 1.00) at Ho2. That isn't given as a value, since the 4f electrons are frozen as a round shell, which leaves out their own gradient.", "By Löwdin's projections, S1's p orbital along the axis of Vzz holds 1.62 electrons, and the two across it 1.58 each on average; S2's p orbital along the axis of Vzz holds 1.62 electrons, and the two across it 1.60 each on average; S4's p orbital along the axis of Vzz holds 1.63 electrons, and the two across it 1.58 each on average. These counts move charge from anions to cations, so they compare only between sites with like neighbours, and to about 0.03 electron. In our tests an imbalance of under 0.2 electron followed the gradient poorly.", "Where the asymmetry is near 1, Vzz's sign and axis say little.", "The remaining notes are on the crystal's structure and ground state.", "The magnetic order is undecided, since the lowest states are too close to rank with confidence."]}, "run_times": {"this_property": ["Our DFT code, r²SCAN single point with electric field gradients (28 atoms, 56 k-points, spin-polarised): 2.5 min on 16 vCPUs (AMD EPYC).", "Our DFT code, r²SCAN single point (28 atoms, 56 k-points, spin-polarised): 1.8 min on 16 vCPUs (AMD EPYC).", "Together these used 68 vCPU-minutes."]}}